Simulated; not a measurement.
{"formula": "Na2Zn3SnAs4", "space_group": "Cm", "property": "band gap", "method": {"name": "HSE06, without phonons or spin–orbit coupling, but for the values that name the coupling", "program": "dft", "known_error": "In our tests on 27 semiconductors to which it gave under 1 eV, HSE06 missed the measured gap by 0.2 eV on average."}, "notes": ["The change that spin–orbit coupling makes to the gap is from HSE06 made self-consistent with it.", "In our tests on 16 gaps under 4 eV, HSE06 with the coupling was 0.2 eV narrower than measured on average, and it can be 1 eV narrower in an ionic crystal."], "caution": "Some of these results are doubtful; see the notes after them.", "values": {"band_gap_eV": 0.27, "gap_type": "direct", "valence_top_at": "Γ", "conduction_bottom_at": "Γ", "least_direct_gap_eV": 0.27, "band_gap_with_spin_orbit_eV": 0.21, "least_direct_gap_with_spin_orbit_eV": 0.21}, "structure": {"cell": {"a": 16.739, "b": 4.151, "c": 7.167, "beta": 115.3}, "sites": [["Na", "2a", 0, 0, 0], ["Na", "2a", 0.4876, 0, 0.4848], ["Zn", "2a", 0.1421, 0, 0.8003], ["Zn", "2a", 0.288, 0, 0.6081], ["Zn", "2a", 0.6659, 0, 0.3521], ["Sn", "2a", 0.8047, 0, 0.135], ["As", "2a", 0.1172, 0, 0.4482], ["As", "2a", 0.364, 0, 1.0008], ["As", "2a", 0.6304, 0, 0.9706], ["As", "2a", 0.8552, 0, 0.5343]], "relaxed_in": "r²SCAN", "starting_structure": "a calculated one, made by putting other elements into a structure from the Materials Project or the Crystallography Open Database and relaxing it with the learned potential PET-OMat"}, "ground_state": {"method": "r²SCAN", "program": "dft", "energy_above_hull_meV_per_atom": 19, "band_gap_eV": 0.0, "band_gap_with_spin_orbit_eV": 0.0, "magnetic_order": "none"}, "notes_on_the_results": {"notes": ["In so narrow a gap the coupling may have inverted the bands, which this calculation doesn't check.", "The remaining notes are on the crystal's structure and ground state.", "The ground state's bands, in r²SCAN, touch or overlap only slightly, and that functional can close a real gap."]}, "run_times": {"this_property": ["HSE06 single point with band energies, 10 runs (10 atoms): from 13 s (36 k-points, bands at 3 k-points) to 54 s (80 k-points, bands at 5 k-points) on 16 vCPUs, summing to 4.9 min.", "HSE06+SOC single point with band energies, 3 runs (10 atoms, 48 k-points): from 91 s (bands at 1 k-point) to 5.5 min (bands at 5 k-points) on 32 vCPUs, summing to 11 min.", "Together these used 7.3 vCPU-hours."]}}